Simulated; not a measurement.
{"formula": "Rb3TaS4", "space_group": "Pnma", "property": "relaxed structure and formation energy", "method": {"name": "r²SCAN+rVV10", "program": "dft", "known_error": "On compounds with a large volume per atom in our tests, it missed measured formation enthalpies by 0.06 eV per atom and volumes by 1.7% on average. Its competing phases and elements may have used one too. Put on one zero, their energies agreed within 0.13 meV per atom in nine of ten, but about one magnetic run in fifty ended in another state."}, "notes": ["A learned potential took the relaxation's first steps, and DFT finished it. No distortion of lower symmetry was looked for, except any that an order of spins or orbitals brings, so the crystal may be unstable against one.", "The values with spin–orbit coupling rest on a further run, with no atom moved. All the others leave it out.", "The hull is built from a list of measured and predicted phases of these elements, in the same method. Most of those were relaxed by a learned potential and then loosely by DFT, which in a few left the potential's cell as it was.", "In our tests the cohesive energies of 22 transition metals missed by 0.4 eV per atom on average, and a compound carries its elements' errors in proportion.", "A label such as Rb1 counts that element's sites, in the structure's order.", "The formation energy is relative to bcc Rb, bcc Ta and orthorhombic S₈.", "Our list of phases has no other structure of this formula, so none was compared.", "The gap in r²SCAN+rVV10 is typically 20 to 30% too narrow, by our tests."], "values": {"formation_energy_eV_per_atom": -1.5, "energy_above_hull_meV_per_atom": 0, "cohesive_energy_eV_per_atom": 4.39, "band_gap_eV": 3.18, "gap_is_direct": true, "least_direct_gap_eV": 3.18, "density_g_per_cm3": 3.73, "volume_Å3_per_atom": 31.48, "magnetic_order": "none", "formation_energy_with_spin_orbit_eV_per_atom": -1.499, "band_gap_with_spin_orbit_eV": 3.16, "least_direct_gap_with_spin_orbit_eV": 3.16, "dimensions_of_bonding": 3, "is_polar": false, "nearest_neighbours_Å": {"Ta–S": 2.27, "Rb–S": 3.25}, "neighbours": {"Rb1": "7 S at 3.25 to 3.84 Å and 2 Rb at 3.86 Å [2 more S at 4.37 Å]", "Rb2": "7 S at 3.32 to 3.61 Å", "Ta": "4 S (3 at 2.27 and 1 at 2.28 Å) [TaS₄ tetrahedron]", "S1": "1 Ta at 2.28 Å and 6 Rb at 3.41 to 3.61 Å", "S2": "1 Ta at 2.27 Å and 5 Rb (1 at 3.25, 2 at 3.32 and 2 at 3.34 Å)", "S3": "1 Ta at 2.27 Å and 5 Rb at 3.37 to 3.84 Å"}, "shortest_distances_of_other_pairs_Å": {"Rb–Ta": 3.91}, "lowest_mixture_of_other_formulas": [{"formula": "RbTaS3", "space_group": "Pnma", "share_of_atoms": 0.625, "formation_energy_eV_per_atom": -1.33, "structure_is_by_analogy": true}, {"formula": "Rb2S", "space_group": "Fm-3m", "share_of_atoms": 0.375, "formation_energy_eV_per_atom": -1.227, "structure_is_from": "the Materials Project"}], "energy_above_that_mixture_meV_per_atom": -209}, "structure": {"cell": {"a": 9.559, "b": 10.975, "c": 9.601}, "sites": [["Rb", "4c", 0.1422, 0.25, 0.0853], ["Rb", "8d", 0.0509, 0.5419, 0.29], ["Ta", "4c", 0.2179, 0.25, 0.5159], ["S", "4c", -0.0015, 0.25, 0.4226], ["S", "4c", 0.1999, 0.25, 0.7516], ["S", "8d", 0.1672, 0.5786, 0.9494]], "relaxed_in": "r²SCAN+rVV10", "before_relaxation": {"source": "a calculated one from the Materials Project", "space_group": "Pnma", "cell": {"a": 9.648, "b": 11.128, "c": 9.74}, "sites": [["Rb", "4c", 0.1411, 0.25, 0.0798], ["Rb", "8d", 0.0535, 0.5425, 0.2888], ["Ta", "4c", 0.2175, 0.25, 0.5138], ["S", "4c", 0.001, 0.25, 0.4197], ["S", "4c", 0.1974, 0.25, 0.7466], ["S", "8d", 0.1673, 0.581, 0.9491]]}}, "notes_on_the_results": {"notes": ["The relaxed crystal is itself among the listed phases, one from the Materials Project, and the Materials Project or the COD lists a sample in its space group.", "No moments survive from a start with parallel spins.", "The band gap is direct, at Γ."]}, "run_times": {"relaxation_and_ground_state": ["The learned potential PET-MAD, first guess at the structure, which DFT may not use (32 atoms): 12 s on 4 vCPUs (Intel Xeon).", "r²SCAN+rVV10 single point, 2 runs (32 atoms): 19 s (8 k-points, spin-polarised) and 22 s (36 k-points) on 16 vCPUs (AMD EPYC).", "r²SCAN+rVV10 single point (32 atoms, 8 k-points): 24 s on 4 vCPUs (AMD EPYC).", "r²SCAN+rVV10 relaxation (32 atoms, 8 k-points, 6 steps): 15 s on 16 vCPUs (AMD EPYC).", "r²SCAN+rVV10 single point with band energies, 2 runs (32 atoms, 3×3×3 k-mesh): 13 s (bands at 4 k-points) and 43 s (bands at 46 k-points) on 16 vCPUs (AMD EPYC).", "r²SCAN+rVV10+SOC single point with band energies (32 atoms, 8 k-points, bands at 12 k-points): 35 s on 16 vCPUs (AMD EPYC).", "Together these used 42 vCPU-minutes."]}}